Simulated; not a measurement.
{"formula": "Ba2PaAmO6", "space_group": "R-3m", "property": "refractive index and optical absorption", "method": {"name": "r²SCAN by independent particles, moved to HSE06's gap, without excitons, local fields, phonons or spin–orbit coupling", "program": "dft", "known_error": "We have no test on magnets, and in our tests on 54 other crystals with direct gaps over 1.2 eV, it missed the refractive index measured below the gap by 3% on average."}, "notes": ["Spin–orbit coupling, which is left out, splits a partly filled f shell, and may change the gap and this spectrum markedly.", "The onsets share the error of HSE06's gap. We have no test on such magnets, and in our tests on four magnetic dioxides of actinides HSE06 missed the measured gap by 0.3 eV on average.", "The remaining notes are on the crystal's structure and ground state.", "Nearly all the compounds of Am from which the hull is built are copies of like elements' compounds, so a missing competing phase is likelier than usual.", "Few compounds of Pa have been made, so a missing competing phase is likelier than usual.", "A partly filled 5f shell has several states in r²SCAN, and a calculation can end in one that is up to 0.1 eV per atom above the lowest, with another gap and another ranking of the magnetic orders. An order of the 5f electrons can distort a crystal far more here than it really does: in our tests it strained a cubic one by 3.5%. In our tests against measurement, r²SCAN bound trivalent americium too weakly, by about 0.8 eV for each Am atom, and tetravalent by 0.4. So it can make americium divalent where it really isn't.", "The ground state's moments on americium are the spins alone, without the orbital moments that spin–orbit coupling brings. In trivalent americium, the usual kind, the orbital moment cancels the spin, so americium may really have no moment.", "r²SCAN puts the filled 5f levels of americium too high and the empty ones too low, so the real gap may be much wider than r²SCAN's, as it was by 1.5 to 2 eV in our tests of three dioxides.", "The ground state's two gaps alone don't show whether spin–orbit coupling has inverted the bands.", "With spin–orbit coupling a gap in r²SCAN is usually too narrow, unless the bands are inverted, so it needn't be nearer the real one than the gap without.", "r²SCAN can choose the wrong magnetic order, or give one to a crystal that really has none."], "caution": "Some of these results are doubtful; see the notes after them.", "values": {"refractive_index_at_long_wavelengths": 1.96, "electronic_permittivity": 3.84, "refractive_index_at_589_nm": 2.0, "birefringence_at_long_wavelengths": 0.003, "birefringence_at_589_nm": 0.001, "abbe_number": 32, "onset_of_direct_absorption_at_1_per_μm_eV": 3.26, "onset_above_band_gap_eV": 0.19, "onset_of_direct_absorption_at_10_per_μm_eV": 4.52, "direct_absorption_at_589_nm_per_μm": 0, "efficiency_of_an_ideal_solar_cell_0.5_μm_thick_by_direct_absorption_percent": 0.7}, "structure": {"cell": {"a": 6.344, "c": 15.379}, "sites": [["Ba", "6c", 0, 0, 0.2401], ["Pa", "3a", 0, 0, 0], ["Am", "3b", 0, 0, 0.5], ["O", "18h", 0.1572, 0.8428, 0.0853]], "relaxed_in": "r²SCAN", "starting_structure": "a guess, made by putting other elements into another crystal's structure, with its cell estimated from like compounds, by learned potentials and a fit to DFT's volumes"}, "ground_state": {"method": "r²SCAN", "program": "dft", "energy_above_hull_meV_per_atom": 29, "magnetic_order": "antiferromagnetic"}, "notes_on_the_results": {"notes": ["Every transition is moved up by 2.44 eV, which makes the least direct gap 3.26 eV, as in HSE06. The band gap in HSE06 is 3.07 eV, and without phonons nothing is absorbed between the two.", "The transition across r²SCAN's least direct gap is forbidden or nearly so: its Kane energy 2|p|²/m is under 0.01 eV. No transition at that point up to 3.0 eV higher has a mean Kane energy of 1 eV.", "Some polarisation reaches 1 per μm at 3.26 eV, but from 3.35 to 3.80 eV none does, and only at 4.46 eV do they all. By axis, it is first reached at 3.26 eV across c and 4.46 eV along c. In between, the strongest absorption falls back to 0.00 per μm, at 3.49 eV.", "Up to 10 eV, the mean ε₂, smoothed by 0.1 eV, has 5 peaks, of which the lowest in energy and the most prominent are 0.12 at 3.9 eV, 1.2 at 4.6 eV, 2.2 at 5.4 eV and 7.7 at 9.7 eV.", "Sunlight (AM1.5G) offers 1.5 mA/cm² above the band gap of 3.07 eV, of which a film 500 nm thick on a mirror, with no reflection at its front, absorbs 0.3 by direct transitions. With only the radiative loss of a perfect absorber with that gap, a film's efficiency would be 0.7%. That is as uncertain as the absorption near the edge.", "The shift exceeds the gap that it corrects, so the strength of the absorption near the edge is uncertain. Where that absorption is strong, the index is uncertain too, even at long wavelengths. In a magnet one shift for all transitions is crude, and those within an ion's own shell, which colour many such crystals, are missing. With Pa and Am, spin–orbit coupling could lower the edge by anything from almost nothing to about 1.2 eV, and no value from this spectrum is corrected for that. If p, d or f levels of Pa and Am form a band edge, spin–orbit coupling mixes them, which can brighten a weak or forbidden transition, though not one that parity forbids, and can shrink the spread between polarisations. r²SCAN misplaces the f levels of Pa and Am, so the transitions from or to them are unreliable.", "A weaker band lies below the main absorption, and the onset at 1 per μm may be either's.", "The remaining notes are on the crystal's structure and ground state.", "The crystal's relaxation began in space group Fm-3m with 10 atoms in the primitive cell, and didn't keep that symmetry."]}, "run_times": {"this_property": ["HSE06 single point with band energies, 2 runs (20 atoms, 25 k-points, bands at 4 k-points, spin-polarised): 2.7 to 5.4 min each on 16 vCPUs.", "PBEsol+U single point, 2 runs (20 atoms, 16 k-points, spin-polarised): 24 to 35 s each on 4 vCPUs (Intel Xeon).", "PBEsol+U search for the lowest filling of the orbitals (20 atoms, 16 k-points, spin-polarised, light settings): 75 s on 4 vCPUs (Intel Xeon).", "r²SCAN single point with independent-particle optics, 2 runs (20 atoms, 108 k-points, spin-polarised): 24 s (1 k-point for the optics, 96 empty bands) and 28 min (139 empty bands, k·p interpolation between the k-points) on 16 vCPUs (Intel Xeon).", "Together these used 9.9 vCPU-hours."]}}